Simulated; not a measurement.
{"material": "amorphous Mg₀.₇Ba₀.₃O₁ on GaN", "family": "amorphous insulators on GaN and silicon carbide", "design": {"channel": "GaN", "host": "Mg", "guest": "Ba", "share": 0.3, "nitrogen": 0}, "what": "one periodic stack of amorphous Mg₀.₇Ba₀.₃O₁ and GaN(0001), with two interfaces", "formula": "Ba18Ga120Mg42H18N120O69", "method": "Quenched from the melt with the learned potential PET-MAD, and partly relaxed in r²SCAN with the channel's inner planes held. The barriers use this stack's line-up, HSE06 edges for the channel, and dielectric-dependent PBE0 edges for the vibrating glass. The channel is two mirrored halves, whose backs are capped with hydrogen and face each other across a gap.", "check_against_measurements": {"summary": "Barriers for holes were compared with 18 photoemission values from three groups, mostly of simple oxides on GaN. A change of insulator within one group's values was 0.63 eV off, against 1.03 eV for predicting no change, but among the metal oxides alone it was hardly better than predicting no change. Barriers for electrons failed the same check (1.6 eV off, no better than no change), and oxynitrides, the interface's own dipole and the other properties are unchecked.", "properties": {"barrier for holes": {"bar": "missed, with an error in a change of 0.63 eV, where 0.5 was allowed and predicting no change gives 1.03", "least_change_taken_as_resolved": "0.65 eV"}}, "failed": {"barrier for electrons": "an error in a change of 1.63 eV, against a bar of 0.50 and 1.60 for predicting no change"}}, "known_limit": "Against 12 measured cases on GaN and SiC, ten of this method's conduction edges were within about 0.8 eV, as often high as low. MgO's was about 3 eV too low, and that of an oxide of Al and Ti 1.5 eV too high. So a change in the barrier for electrons between insulators was no better than predicting none.", "caveats": ["By our own rule, a cell is partly crystallised if its cations' strongest Bragg peak is over half a perfect crystal's. Glassy ones have 0.15 to 0.4 of it, and some lie between.", "The hybrid's gaps of these glasses can miss those of real films by about 2 eV either way. Silica's is 9.9 eV against a measured 8.9 (Afanas'ev and Stesmans, 2000), and MgO's barriers on GaN are 2.3 eV for holes and 0.1 for electrons, against a measured 1.2 and 2.8 (Supardan and colleagues, 2019)."], "why_null": "On GaN, this method put the conduction edge about 3 eV too low for MgO, and 1.5 eV too high for an oxide of Al and Ti, so it gives no barrier for electrons for insulators like those.", "against_photoemission": "This very pair wasn't compared. In the check's MgO on GaN, the insulator's conduction edge over the channel's valence edge is 2.91 eV below one group's measured value, and the barrier for holes is 1.12 eV above one group's measured value. This design may miss by another amount.", "quench_ps": 13.8, "partly_crystallised": false, "strongest_bragg_peak_of_the_cations": 0.211, "barriers_ev": {"electrons": null, "holes": 0.609}, "r2scan_gap_at_one_k_point_ev": 1.962, "largest_force_left_ev_angstrom": 0.455, "structure_from_learned_potential": {"lattice_angstrom": [[9.567, 5.524, 0.0], [-9.567, 5.524, 0.0], [0.0, 0.0, 49.976]], "sites_fractional": [["Ga", 0.9823, 0.4846, 0.5602], ["Ga", 0.1601, 0.8317, 0.564], ["Ga", 0.0048, 0.0084, 0.563], ["Ga", 0.1682, 0.3312, 0.5621], ["Ga", 0.3299, 0.6611, 0.5628], ["Ga", 0.3378, 0.1653, 0.562], ["Ga", 0.5058, 0.5022, 0.5606], ["Ga", 0.6642, 0.8397, 0.5629], ["Ga", 0.4951, 0.9982, 0.5631], ["Ga", 0.6836, 0.3346, 0.5581], ["Ga", 0.8313, 0.6744, 0.5636], ["Ga", 0.8321, 0.1831, 0.5566], ["N", 0.1574, 0.6589, 0.5514], ["N", 0.3285, 0.9941, 0.549], ["N", 0.1722, 0.1685, 0.5484], ["N", 0.3349, 0.4982, 0.5487], ["N", 0.4944, 0.8314, 0.5493], ["N", 0.5096, 0.3335, 0.5494], ["N", 0.6681, 0.6751, 0.5488], ["N", 0.834, 0.0097, 0.5503], ["N", 0.6573, 0.1593, 0.5463], ["N", 0.8339, 0.5122, 0.5474], ["N", 0.9979, 0.8376, 0.5495], ["N", 0.0071, 0.3358, 0.5466], ["Ga", 0.1661, 0.6666, 0.5106], ["Ga", 0.3326, 0.9989, 0.5102], ["Ga", 0.1673, 0.1666, 0.5098], ["Ga", 0.3333, 0.5, 0.5098], ["Ga", 0.4994, 0.8332, 0.5102], ["Ga", 0.5003, 0.3329, 0.5097], ["Ga", 0.6675, 0.6681, 0.5099], ["Ga", 0.8336, 0.9999, 0.51], ["Ga", 0.6639, 0.1645, 0.5079], ["Ga", 0.8339, 0.503, 0.5087], ["Ga", 0.0, 0.8338, 0.5104], ["Ga", 0.0025, 0.3345, 0.5081], ["N", 0.0, 0.5, 0.4967], ["N", 0.1667, 0.8333, 0.4967], ["N", 0.0, 0.0, 0.4967], ["N", 0.1667, 0.3333, 0.4967], ["N", 0.3333, 0.6667, 0.4967], ["N", 0.3333, 0.1667, 0.4967], ["N", 0.5, 0.5, 0.4967], ["N", 0.6667, 0.8333, 0.4967], ["N", 0.5, 0.0, 0.4967], ["N", 0.6667, 0.3333, 0.4967], ["N", 0.8333, 0.6667, 0.4967], ["N", 0.8333, 0.1667, 0.4967], ["Ga", 0.0, 0.5, 0.4575], ["Ga", 0.1667, 0.8333, 0.4575], ["Ga", 0.0, 0.0, 0.4575], ["Ga", 0.1667, 0.3333, 0.4575], ["Ga", 0.3333, 0.6667, 0.4575], ["Ga", 0.3333, 0.1667, 0.4575], ["Ga", 0.5, 0.5, 0.4575], ["Ga", 0.6667, 0.8333, 0.4575], ["Ga", 0.5, 0.0, 0.4575], ["Ga", 0.6667, 0.3333, 0.4575], ["Ga", 0.8333, 0.6667, 0.4575], ["Ga", 0.8333, 0.1667, 0.4575], ["N", 0.1667, 0.6667, 0.4447], ["N", 0.3333, 1.0, 0.4447], ["N", 0.1667, 0.1667, 0.4447], ["N", 0.3333, 0.5, 0.4447], ["N", 0.5, 0.8333, 0.4447], ["N", 0.5, 0.3333, 0.4447], ["N", 0.6667, 0.6667, 0.4447], ["N", 0.8333, 1.0, 0.4447], ["N", 0.6667, 0.1667, 0.4447], ["N", 0.8333, 0.5, 0.4447], ["N", 0.0, 0.8333, 0.4447], ["N", 1.0, 0.3333, 0.4447], ["Ga", 0.1667, 0.6667, 0.4055], ["Ga", 0.3333, 1.0, 0.4055], ["Ga", 0.1667, 0.1667, 0.4055], ["Ga", 0.3333, 0.5, 0.4055], ["Ga", 0.5, 0.8333, 0.4055], ["Ga", 0.5, 0.3333, 0.4055], ["Ga", 0.6667, 0.6667, 0.4055], ["Ga", 0.8333, 1.0, 0.4055], ["Ga", 0.6667, 0.1667, 0.4055], ["Ga", 0.8333, 0.5, 0.4055], ["Ga", 0.0, 0.8333, 0.4055], ["Ga", 1.0, 0.3333, 0.4055], ["N", 0.0, 0.5, 0.3927], ["N", 0.1667, 0.8333, 0.3927], ["N", 0.0, 0.0, 0.3927], ["N", 0.1667, 0.3333, 0.3927], ["N", 0.3333, 0.6667, 0.3927], ["N", 0.3333, 0.1667, 0.3927], ["N", 0.5, 0.5, 0.3927], ["N", 0.6667, 0.8333, 0.3927], ["N", 0.5, 0.0, 0.3927], ["N", 0.6667, 0.3333, 0.3927], ["N", 0.8333, 0.6667, 0.3927], ["N", 0.8333, 0.1667, 0.3927], ["Ga", 0.0, 0.5, 0.3536], ["Ga", 0.1667, 0.8333, 0.3536], ["Ga", 0.0, 0.0, 0.3536], ["Ga", 0.1667, 0.3333, 0.3536], ["Ga", 0.3333, 0.6667, 0.3536], ["Ga", 0.3333, 0.1667, 0.3536], ["Ga", 0.5, 0.5, 0.3536], ["Ga", 0.6667, 0.8333, 0.3536], ["Ga", 0.5, 0.0, 0.3536], ["Ga", 0.6667, 0.3333, 0.3536], ["Ga", 0.8333, 0.6667, 0.3536], ["Ga", 0.8333, 0.1667, 0.3536], ["N", 0.1667, 0.6667, 0.3407], ["N", 0.3333, 1.0, 0.3407], ["N", 0.1667, 0.1667, 0.3407], ["N", 0.3333, 0.5, 0.3407], ["N", 0.5, 0.8333, 0.3407], ["N", 0.5, 0.3333, 0.3407], ["N", 0.6667, 0.6667, 0.3407], ["N", 0.8333, 1.0, 0.3407], ["N", 0.6667, 0.1667, 0.3407], ["N", 0.8333, 0.5, 0.3407], ["N", 0.0, 0.8333, 0.3407], ["N", 1.0, 0.3333, 0.3407], ["H", 0.3333, 1.0, 0.3203], ["H", 0.1667, 0.1667, 0.3203], ["H", 0.3333, 0.5, 0.3203], ["H", 0.5, 0.8333, 0.3203], ["H", 0.6667, 0.6667, 0.3203], ["H", 0.6667, 0.1667, 0.3203], ["H", 0.8333, 0.5, 0.3203], ["H", 0.0, 0.8333, 0.3203], ["H", 1.0, 0.3333, 0.3203], ["Ga", 0.0032, 0.5044, 0.0006], ["Ga", 0.1679, 0.8385, 0.999], ["Ga", 0.9978, 0.9985, 0.999], ["Ga", 0.1644, 0.3307, 0.9971], ["Ga", 0.3361, 0.6673, 0.0004], ["Ga", 0.3337, 0.1664, 0.9998], ["Ga", 0.4993, 0.4985, 0.0085], ["Ga", 0.6645, 0.83, 0.9999], ["Ga", 0.4997, 0.0004, 1.0], ["Ga", 0.6668, 0.3298, 1.0], ["Ga", 0.84, 0.6673, 0.9996], ["Ga", 0.8323, 0.1606, 0.0014], ["N", 0.1695, 0.6708, 0.0129], ["N", 0.334, 0.0017, 0.013], ["N", 0.1656, 0.1671, 0.0121], ["N", 0.33, 0.4957, 0.0128], ["N", 0.5015, 0.8336, 0.0133], ["N", 0.5016, 0.3322, 0.0137], ["N", 0.6693, 0.665, 0.013], ["N", 0.831, 0.9938, 0.0135], ["N", 0.6672, 0.1658, 0.0134], ["N", 0.8329, 0.4982, 0.0128], ["N", 0.0009, 0.8345, 0.013], ["N", 0.0013, 0.3339, 0.0122], ["Ga", 0.1668, 0.6679, 0.0517], ["Ga", 0.3332, 0.9996, 0.0518], ["Ga", 0.1662, 0.1668, 0.0512], ["Ga", 0.3299, 0.499, 0.0526], ["Ga", 0.5005, 0.8339, 0.0519], ["Ga", 0.5002, 0.3306, 0.0531], ["Ga", 0.6697, 0.6692, 0.0528], ["Ga", 0.8336, 0.9992, 0.0521], ["Ga", 0.6667, 0.1662, 0.0521], ["Ga", 0.8334, 0.4997, 0.0518], ["Ga", 0.0009, 0.8342, 0.0517], ["Ga", 0.0005, 0.3336, 0.0515], ["N", 0.0, 0.5, 0.0648], ["N", 0.1667, 0.8333, 0.0648], ["N", 0.0, 0.0, 0.0648], ["N", 0.1667, 0.3333, 0.0648], ["N", 0.3333, 0.6667, 0.0648], ["N", 0.3333, 0.1667, 0.0648], ["N", 0.5, 0.5, 0.0648], ["N", 0.6667, 0.8333, 0.0648], ["N", 0.5, 0.0, 0.0648], ["N", 0.6667, 0.3333, 0.0648], ["N", 0.8333, 0.6667, 0.0648], ["N", 0.8333, 0.1667, 0.0648], ["Ga", 0.0, 0.5, 0.1039], ["Ga", 0.1667, 0.8333, 0.1039], ["Ga", 0.0, 0.0, 0.1039], ["Ga", 0.1667, 0.3333, 0.1039], ["Ga", 0.3333, 0.6667, 0.1039], ["Ga", 0.3333, 0.1667, 0.1039], ["Ga", 0.5, 0.5, 0.1039], ["Ga", 0.6667, 0.8333, 0.1039], ["Ga", 0.5, 0.0, 0.1039], ["Ga", 0.6667, 0.3333, 0.1039], ["Ga", 0.8333, 0.6667, 0.1039], ["Ga", 0.8333, 0.1667, 0.1039], ["N", 0.1667, 0.6667, 0.1167], ["N", 0.3333, 1.0, 0.1167], ["N", 0.1667, 0.1667, 0.1167], ["N", 0.3333, 0.5, 0.1167], ["N", 0.5, 0.8333, 0.1167], ["N", 0.5, 0.3333, 0.1167], ["N", 0.6667, 0.6667, 0.1167], ["N", 0.8333, 1.0, 0.1167], ["N", 0.6667, 0.1667, 0.1167], ["N", 0.8333, 0.5, 0.1167], ["N", 0.0, 0.8333, 0.1167], ["N", 1.0, 0.3333, 0.1167], ["Ga", 0.1667, 0.6667, 0.1559], ["Ga", 0.3333, 1.0, 0.1559], ["Ga", 0.1667, 0.1667, 0.1559], ["Ga", 0.3333, 0.5, 0.1559], ["Ga", 0.5, 0.8333, 0.1559], ["Ga", 0.5, 0.3333, 0.1559], ["Ga", 0.6667, 0.6667, 0.1559], ["Ga", 0.8333, 1.0, 0.1559], ["Ga", 0.6667, 0.1667, 0.1559], ["Ga", 0.8333, 0.5, 0.1559], ["Ga", 0.0, 0.8333, 0.1559], ["Ga", 1.0, 0.3333, 0.1559], ["N", 0.0, 0.5, 0.1687], ["N", 0.1667, 0.8333, 0.1687], ["N", 0.0, 0.0, 0.1687], ["N", 0.1667, 0.3333, 0.1687], ["N", 0.3333, 0.6667, 0.1687], ["N", 0.3333, 0.1667, 0.1687], ["N", 0.5, 0.5, 0.1687], ["N", 0.6667, 0.8333, 0.1687], ["N", 0.5, 0.0, 0.1687], ["N", 0.6667, 0.3333, 0.1687], ["N", 0.8333, 0.6667, 0.1687], ["N", 0.8333, 0.1667, 0.1687], ["Ga", 0.0, 0.5, 0.2079], ["Ga", 0.1667, 0.8333, 0.2079], ["Ga", 0.0, 0.0, 0.2079], ["Ga", 0.1667, 0.3333, 0.2079], ["Ga", 0.3333, 0.6667, 0.2079], ["Ga", 0.3333, 0.1667, 0.2079], ["Ga", 0.5, 0.5, 0.2079], ["Ga", 0.6667, 0.8333, 0.2079], ["Ga", 0.5, 0.0, 0.2079], ["Ga", 0.6667, 0.3333, 0.2079], ["Ga", 0.8333, 0.6667, 0.2079], ["Ga", 0.8333, 0.1667, 0.2079], ["N", 0.1667, 0.6667, 0.2207], ["N", 0.3333, 1.0, 0.2207], ["N", 0.1667, 0.1667, 0.2207], ["N", 0.3333, 0.5, 0.2207], ["N", 0.5, 0.8333, 0.2207], ["N", 0.5, 0.3333, 0.2207], ["N", 0.6667, 0.6667, 0.2207], ["N", 0.8333, 1.0, 0.2207], ["N", 0.6667, 0.1667, 0.2207], ["N", 0.8333, 0.5, 0.2207], ["N", 0.0, 0.8333, 0.2207], ["N", 1.0, 0.3333, 0.2207], ["H", 0.3333, 1.0, 0.2411], ["H", 0.1667, 0.1667, 0.2411], ["H", 0.3333, 0.5, 0.2411], ["H", 0.5, 0.8333, 0.2411], ["H", 0.6667, 0.6667, 0.2411], ["H", 0.6667, 0.1667, 0.2411], ["H", 0.8333, 0.5, 0.2411], ["H", 0.0, 0.8333, 0.2411], ["H", 1.0, 0.3333, 0.2411], ["O", 0.2792, 0.2903, 0.8098], ["Mg", 0.0779, 0.9499, 0.6746], ["Mg", 0.9854, 0.8523, 0.6166], ["Mg", 0.3293, 0.2241, 0.6698], ["Ba", 0.5209, 0.0371, 0.6813], ["Ba", 0.2756, 0.5049, 0.9093], ["O", 0.317, 0.3454, 0.6421], ["O", 0.5303, 0.2697, 0.6712], ["O", 0.7291, 0.0017, 0.8397], ["Ba", 0.6027, 0.8515, 0.8799], ["Mg", 0.6024, 0.1232, 0.7617], ["O", 0.5056, 0.2241, 0.7745], ["O", 0.6545, 0.8067, 0.963], ["O", 0.1468, 0.8321, 0.6009], ["O", 0.4597, 0.9393, 0.7759], ["O", 0.9874, 0.0924, 0.8065], ["O", 0.2111, 0.5385, 0.6735], ["Mg", 0.6535, 0.6815, 0.6146], ["O", 0.6639, 0.5129, 0.9238], ["Mg", 0.1841, 0.6834, 0.9504], ["Ba", 0.3526, 0.0054, 0.9252], ["Mg", 0.0086, 0.8469, 0.9408], ["Mg", 0.2334, 0.1376, 0.834], ["Ba", 0.1549, 0.4757, 0.762], ["O", 0.3416, 0.6679, 0.9644], ["O", 0.8402, 0.3294, 0.9257], ["O", 0.8292, 0.3336, 0.5847], ["Mg", 0.0055, 0.9219, 0.8887], ["Mg", 0.1149, 0.3031, 0.8189], ["O", 0.8632, 0.6447, 0.7549], ["Mg", 0.3606, 0.2795, 0.7761], ["O", 0.0404, 0.2303, 0.7393], ["O", 0.1085, 0.5428, 0.874], ["O", 0.7854, 0.098, 0.664], ["Ba", 0.8501, 0.3616, 0.8781], ["O", 0.8653, 0.8111, 0.8601], ["Mg", 0.8201, 0.4831, 0.9453], ["O", 0.307, 0.7544, 0.9184], ["O", 0.8228, 0.6798, 0.6005], ["Mg", 0.0364, 0.0957, 0.7671], ["Ba", 0.9779, 0.3125, 0.6919], ["O", 0.015, 0.0248, 0.5996], ["Mg", 0.2334, 0.664, 0.7027], ["Mg", 0.2495, 0.1845, 0.8884], ["Ba", 0.1498, 0.6406, 0.632], ["O", 0.654, 0.9874, 0.9225], ["O", 0.6597, 0.85, 0.6001], ["Ba", 0.5014, 0.1097, 0.8412], ["O", 0.0909, 0.0944, 0.8626], ["O", 0.5047, 0.0087, 0.5996], ["O", 0.6547, 0.3215, 0.9632], ["O", 0.3514, 0.8858, 0.8645], ["O", 0.9116, 0.8535, 0.6522], ["O", 0.0033, 0.8329, 0.7113], ["O", 0.165, 0.8416, 0.9621], ["Mg", 0.2357, 0.2614, 0.725], ["Mg", 0.8115, 0.9746, 0.9432], ["O", 0.2665, 0.0046, 0.8149], ["Mg", 0.8403, 0.7823, 0.7333], ["O", 0.5082, 0.0046, 0.9637], ["O", 0.3602, 0.6726, 0.7344], ["O", 0.3467, 0.1944, 0.964], ["Ba", 0.2877, 0.7824, 0.817], ["Ba", 0.7182, 0.8396, 0.6766], ["O", 0.9942, 0.9997, 0.9623], ["O", 0.2006, 0.115, 0.6991], ["O", 0.3573, 0.4136, 0.7527], ["Ba", 0.7711, 0.4462, 0.7863], ["Mg", 0.8124, 0.6367, 0.8402], ["O", 0.289, 0.8693, 0.7115], ["Mg", 0.4805, 0.8282, 0.6165], ["Ba", 0.5753, 0.3357, 0.622], ["O", 0.1605, 0.326, 0.5985], ["Mg", 0.5337, 0.4341, 0.8894], ["O", 0.1484, 0.3235, 0.9597], ["Ba", 0.618, 0.4177, 0.7113], ["Ba", 0.6186, 0.7696, 0.7738], ["Mg", 0.6873, 0.1553, 0.9452], ["Mg", 0.1989, 0.1758, 0.6173], ["Mg", 0.3239, 0.0221, 0.7775], ["O", 0.4839, 0.58, 0.8812], ["Mg", 0.8125, 0.6654, 0.894], ["Mg", 0.4406, 0.5589, 0.7254], ["O", 0.2199, 0.0475, 0.6457], ["O", 0.051, 0.5426, 0.7214], ["Mg", 0.7087, 0.6869, 0.9431], ["O", 0.8494, 0.9425, 0.7548], ["O", 0.3343, 0.6485, 0.5998], ["O", 0.8364, 0.148, 0.965], ["O", 0.5164, 0.5049, 0.5971], ["Mg", 0.8307, 0.1205, 0.7459], ["O", 0.7163, 0.5012, 0.8689], ["O", 0.6425, 0.6751, 0.7248], ["Mg", 0.061, 0.5076, 0.8358], ["O", 0.7001, 0.6282, 0.8085], ["Mg", 0.5056, 0.3445, 0.944], ["O", 0.3726, 0.3196, 0.9152], ["O", 0.2136, 0.0999, 0.7574], ["O", 0.7813, 0.1875, 0.7791], ["O", 0.1431, 0.0414, 0.9159], ["Mg", 0.4984, 0.8367, 0.9467], ["Mg", 0.9069, 0.9924, 0.8428], ["O", 0.0216, 0.7505, 0.9034], ["O", 0.1774, 0.8202, 0.7629], ["Mg", 0.0316, 0.6966, 0.7337], ["Mg", 0.3463, 0.8311, 0.7456], ["O", 0.3506, 0.1634, 0.5983], ["O", 0.8316, 0.8325, 0.9175], ["O", 0.5293, 0.6572, 0.646], ["O", 0.3653, 0.8579, 0.6433], ["O", 0.6848, 0.1327, 0.7262], ["Mg", 0.3674, 0.5043, 0.6662], ["Ba", 0.8421, 0.1083, 0.6175], ["Mg", 0.1908, 0.9743, 0.7242], ["Mg", 0.3197, 0.9835, 0.6192], ["Mg", 0.1751, 0.1663, 0.9468], ["Mg", 0.1853, 0.7354, 0.8865], ["O", 0.3837, 0.4113, 0.6987], ["O", 0.8495, 0.6672, 0.963], ["Mg", 0.9769, 0.3305, 0.9512], ["Mg", 0.831, 0.1401, 0.8121], ["Ba", 0.9923, 0.8219, 0.794], ["O", 0.9693, 0.6138, 0.8231], ["Ba", 0.4605, 0.5081, 0.8324], ["O", 0.0095, 0.5141, 0.9633], ["O", 0.9483, 0.3099, 0.8317], ["O", 0.3982, 0.2466, 0.8614], ["Mg", 0.3423, 0.477, 0.6122], ["O", 0.2184, 0.52, 0.8148]]}, "structure_after_r2scan": {"lattice_angstrom": [[9.567, 5.524, 0.0], [-9.567, 5.524, 0.0], [0.0, 0.0, 49.976]], "sites_fractional": [["Ga", 0.9824, 0.4847, 0.5604], ["Ga", 0.1612, 0.8319, 0.5637], ["Ga", 0.0036, 0.0066, 0.5634], ["Ga", 0.1645, 0.329, 0.5615], ["Ga", 0.3276, 0.6602, 0.5633], ["Ga", 0.3356, 0.1653, 0.5612], ["Ga", 0.5039, 0.5037, 0.5611], ["Ga", 0.6637, 0.8382, 0.5636], ["Ga", 0.4957, 0.0012, 0.5611], ["Ga", 0.6832, 0.3343, 0.5578], ["Ga", 0.8315, 0.6732, 0.5631], ["Ga", 0.8308, 0.1826, 0.5568], ["N", 0.1577, 0.6592, 0.5513], ["N", 0.3275, 0.9949, 0.5483], ["N", 0.1695, 0.167, 0.5483], ["N", 0.3325, 0.4978, 0.549], ["N", 0.494, 0.8305, 0.5497], ["N", 0.5092, 0.3355, 0.5497], ["N", 0.6674, 0.6747, 0.5489], ["N", 0.8328, 0.0084, 0.5508], ["N", 0.6584, 0.161, 0.5453], ["N", 0.8341, 0.5113, 0.5473], ["N", 0.9983, 0.8374, 0.5495], ["N", 0.0054, 0.3356, 0.5464], ["Ga", 0.1659, 0.6663, 0.5108], ["Ga", 0.332, 0.9989, 0.5098], ["Ga", 0.1667, 0.1664, 0.5097], ["Ga", 0.3331, 0.5, 0.51], ["Ga", 0.4992, 0.8326, 0.5104], ["Ga", 0.5007, 0.3335, 0.5098], ["Ga", 0.6673, 0.6682, 0.51], ["Ga", 0.8334, 0.9998, 0.5103], ["Ga", 0.6644, 0.165, 0.5074], ["Ga", 0.8341, 0.503, 0.5086], ["Ga", 0.0, 0.8339, 0.5105], ["Ga", 0.0023, 0.3345, 0.5081], ["N", 0.0, 0.5, 0.4967], ["N", 0.1667, 0.8333, 0.4967], ["N", 0.0, 0.0, 0.4967], ["N", 0.1667, 0.3333, 0.4967], ["N", 0.3333, 0.6667, 0.4967], ["N", 0.3333, 0.1667, 0.4967], ["N", 0.5, 0.5, 0.4967], ["N", 0.6667, 0.8333, 0.4967], ["N", 0.5, 0.0, 0.4967], ["N", 0.6667, 0.3333, 0.4967], ["N", 0.8333, 0.6667, 0.4967], ["N", 0.8333, 0.1667, 0.4967], ["Ga", 0.0, 0.5, 0.4575], ["Ga", 0.1667, 0.8333, 0.4575], ["Ga", 0.0, 0.0, 0.4575], ["Ga", 0.1667, 0.3333, 0.4575], ["Ga", 0.3333, 0.6667, 0.4575], ["Ga", 0.3333, 0.1667, 0.4575], ["Ga", 0.5, 0.5, 0.4575], ["Ga", 0.6667, 0.8333, 0.4575], ["Ga", 0.5, 0.0, 0.4575], ["Ga", 0.6667, 0.3333, 0.4575], ["Ga", 0.8333, 0.6667, 0.4575], ["Ga", 0.8333, 0.1667, 0.4575], ["N", 0.1667, 0.6667, 0.4447], ["N", 0.3333, 1.0, 0.4447], ["N", 0.1667, 0.1667, 0.4447], ["N", 0.3333, 0.5, 0.4447], ["N", 0.5, 0.8333, 0.4447], ["N", 0.5, 0.3333, 0.4447], ["N", 0.6667, 0.6667, 0.4447], ["N", 0.8333, 1.0, 0.4447], ["N", 0.6667, 0.1667, 0.4447], ["N", 0.8333, 0.5, 0.4447], ["N", 0.0, 0.8333, 0.4447], ["N", 1.0, 0.3333, 0.4447], ["Ga", 0.1667, 0.6667, 0.4055], ["Ga", 0.3333, 1.0, 0.4055], ["Ga", 0.1667, 0.1667, 0.4055], ["Ga", 0.3333, 0.5, 0.4055], ["Ga", 0.5, 0.8333, 0.4055], ["Ga", 0.5, 0.3333, 0.4055], ["Ga", 0.6667, 0.6667, 0.4055], ["Ga", 0.8333, 1.0, 0.4055], ["Ga", 0.6667, 0.1667, 0.4055], ["Ga", 0.8333, 0.5, 0.4055], ["Ga", 0.0, 0.8333, 0.4055], ["Ga", 1.0, 0.3333, 0.4055], ["N", 0.0, 0.5, 0.3927], ["N", 0.1667, 0.8333, 0.3927], ["N", 0.0, 0.0, 0.3927], ["N", 0.1667, 0.3333, 0.3927], ["N", 0.3333, 0.6667, 0.3927], ["N", 0.3333, 0.1667, 0.3927], ["N", 0.5, 0.5, 0.3927], ["N", 0.6667, 0.8333, 0.3927], ["N", 0.5, 0.0, 0.3927], ["N", 0.6667, 0.3333, 0.3927], ["N", 0.8333, 0.6667, 0.3927], ["N", 0.8333, 0.1667, 0.3927], ["Ga", 0.0, 0.5, 0.3536], ["Ga", 0.1667, 0.8333, 0.3536], ["Ga", 0.0, 0.0, 0.3536], ["Ga", 0.1667, 0.3333, 0.3536], ["Ga", 0.3333, 0.6667, 0.3536], ["Ga", 0.3333, 0.1667, 0.3536], ["Ga", 0.5, 0.5, 0.3536], ["Ga", 0.6667, 0.8333, 0.3536], ["Ga", 0.5, 0.0, 0.3536], ["Ga", 0.6667, 0.3333, 0.3536], ["Ga", 0.8333, 0.6667, 0.3536], ["Ga", 0.8333, 0.1667, 0.3536], ["N", 0.1667, 0.6667, 0.3407], ["N", 0.3333, 1.0, 0.3407], ["N", 0.1667, 0.1667, 0.3407], ["N", 0.3333, 0.5, 0.3407], ["N", 0.5, 0.8333, 0.3407], ["N", 0.5, 0.3333, 0.3407], ["N", 0.6667, 0.6667, 0.3407], ["N", 0.8333, 1.0, 0.3407], ["N", 0.6667, 0.1667, 0.3407], ["N", 0.8333, 0.5, 0.3407], ["N", 0.0, 0.8333, 0.3407], ["N", 1.0, 0.3333, 0.3407], ["H", 0.3333, 1.0, 0.3203], ["H", 0.1667, 0.1667, 0.3203], ["H", 0.3333, 0.5, 0.3203], ["H", 0.5, 0.8333, 0.3203], ["H", 0.6667, 0.6667, 0.3203], ["H", 0.6667, 0.1667, 0.3203], ["H", 0.8333, 0.5, 0.3203], ["H", 0.0, 0.8333, 0.3203], ["H", 1.0, 0.3333, 0.3203], ["Ga", 0.0032, 0.5039, 0.0004], ["Ga", 0.1683, 0.8383, 0.9986], ["Ga", 0.998, 0.998, 0.9987], ["Ga", 0.1646, 0.3301, 0.9969], ["Ga", 0.3366, 0.667, 0.0003], ["Ga", 0.3341, 0.1663, 0.9996], ["Ga", 0.4997, 0.4983, 0.008], ["Ga", 0.6647, 0.8294, 0.9996], ["Ga", 0.5, 0.0001, 0.9997], ["Ga", 0.6667, 0.3293, 0.9997], ["Ga", 0.8406, 0.6669, 0.9993], ["Ga", 0.8323, 0.16, 0.0012], ["N", 0.1696, 0.6704, 0.0127], ["N", 0.3344, 0.0014, 0.0128], ["N", 0.1658, 0.1666, 0.012], ["N", 0.3301, 0.4952, 0.0127], ["N", 0.5022, 0.8335, 0.0132], ["N", 0.5018, 0.3319, 0.0135], ["N", 0.67, 0.6649, 0.0127], ["N", 0.8314, 0.9934, 0.0132], ["N", 0.6676, 0.1655, 0.0132], ["N", 0.8332, 0.4978, 0.0127], ["N", 0.0015, 0.8344, 0.0128], ["N", 0.0014, 0.3335, 0.0121], ["Ga", 0.1668, 0.668, 0.0515], ["Ga", 0.3332, 0.9995, 0.0515], ["Ga", 0.166, 0.1667, 0.051], ["Ga", 0.3299, 0.4989, 0.0524], ["Ga", 0.5006, 0.8341, 0.0518], ["Ga", 0.5002, 0.3307, 0.0528], ["Ga", 0.6698, 0.6691, 0.0525], ["Ga", 0.8336, 0.9991, 0.0519], ["Ga", 0.6667, 0.1661, 0.0519], ["Ga", 0.8334, 0.4997, 0.0516], ["Ga", 0.001, 0.8343, 0.0515], ["Ga", 0.0005, 0.3336, 0.0513], ["N", 0.0, 0.5, 0.0648], ["N", 0.1667, 0.8333, 0.0648], ["N", 0.0, 0.0, 0.0648], ["N", 0.1667, 0.3333, 0.0648], ["N", 0.3333, 0.6667, 0.0648], ["N", 0.3333, 0.1667, 0.0648], ["N", 0.5, 0.5, 0.0648], ["N", 0.6667, 0.8333, 0.0648], ["N", 0.5, 0.0, 0.0648], ["N", 0.6667, 0.3333, 0.0648], ["N", 0.8333, 0.6667, 0.0648], ["N", 0.8333, 0.1667, 0.0648], ["Ga", 0.0, 0.5, 0.1039], ["Ga", 0.1667, 0.8333, 0.1039], ["Ga", 0.0, 0.0, 0.1039], ["Ga", 0.1667, 0.3333, 0.1039], ["Ga", 0.3333, 0.6667, 0.1039], ["Ga", 0.3333, 0.1667, 0.1039], ["Ga", 0.5, 0.5, 0.1039], ["Ga", 0.6667, 0.8333, 0.1039], ["Ga", 0.5, 0.0, 0.1039], ["Ga", 0.6667, 0.3333, 0.1039], ["Ga", 0.8333, 0.6667, 0.1039], ["Ga", 0.8333, 0.1667, 0.1039], ["N", 0.1667, 0.6667, 0.1167], ["N", 0.3333, 1.0, 0.1167], ["N", 0.1667, 0.1667, 0.1167], ["N", 0.3333, 0.5, 0.1167], ["N", 0.5, 0.8333, 0.1167], ["N", 0.5, 0.3333, 0.1167], ["N", 0.6667, 0.6667, 0.1167], ["N", 0.8333, 1.0, 0.1167], ["N", 0.6667, 0.1667, 0.1167], ["N", 0.8333, 0.5, 0.1167], ["N", 0.0, 0.8333, 0.1167], ["N", 1.0, 0.3333, 0.1167], ["Ga", 0.1667, 0.6667, 0.1559], ["Ga", 0.3333, 1.0, 0.1559], ["Ga", 0.1667, 0.1667, 0.1559], ["Ga", 0.3333, 0.5, 0.1559], ["Ga", 0.5, 0.8333, 0.1559], ["Ga", 0.5, 0.3333, 0.1559], ["Ga", 0.6667, 0.6667, 0.1559], ["Ga", 0.8333, 1.0, 0.1559], ["Ga", 0.6667, 0.1667, 0.1559], ["Ga", 0.8333, 0.5, 0.1559], ["Ga", 0.0, 0.8333, 0.1559], ["Ga", 1.0, 0.3333, 0.1559], ["N", 0.0, 0.5, 0.1687], ["N", 0.1667, 0.8333, 0.1687], ["N", 0.0, 0.0, 0.1687], ["N", 0.1667, 0.3333, 0.1687], ["N", 0.3333, 0.6667, 0.1687], ["N", 0.3333, 0.1667, 0.1687], ["N", 0.5, 0.5, 0.1687], ["N", 0.6667, 0.8333, 0.1687], ["N", 0.5, 0.0, 0.1687], ["N", 0.6667, 0.3333, 0.1687], ["N", 0.8333, 0.6667, 0.1687], ["N", 0.8333, 0.1667, 0.1687], ["Ga", 0.0, 0.5, 0.2079], ["Ga", 0.1667, 0.8333, 0.2079], ["Ga", 0.0, 0.0, 0.2079], ["Ga", 0.1667, 0.3333, 0.2079], ["Ga", 0.3333, 0.6667, 0.2079], ["Ga", 0.3333, 0.1667, 0.2079], ["Ga", 0.5, 0.5, 0.2079], ["Ga", 0.6667, 0.8333, 0.2079], ["Ga", 0.5, 0.0, 0.2079], ["Ga", 0.6667, 0.3333, 0.2079], ["Ga", 0.8333, 0.6667, 0.2079], ["Ga", 0.8333, 0.1667, 0.2079], ["N", 0.1667, 0.6667, 0.2207], ["N", 0.3333, 1.0, 0.2207], ["N", 0.1667, 0.1667, 0.2207], ["N", 0.3333, 0.5, 0.2207], ["N", 0.5, 0.8333, 0.2207], ["N", 0.5, 0.3333, 0.2207], ["N", 0.6667, 0.6667, 0.2207], ["N", 0.8333, 1.0, 0.2207], ["N", 0.6667, 0.1667, 0.2207], ["N", 0.8333, 0.5, 0.2207], ["N", 0.0, 0.8333, 0.2207], ["N", 1.0, 0.3333, 0.2207], ["H", 0.3333, 1.0, 0.2411], ["H", 0.1667, 0.1667, 0.2411], ["H", 0.3333, 0.5, 0.2411], ["H", 0.5, 0.8333, 0.2411], ["H", 0.6667, 0.6667, 0.2411], ["H", 0.6667, 0.1667, 0.2411], ["H", 0.8333, 0.5, 0.2411], ["H", 0.0, 0.8333, 0.2411], ["H", 1.0, 0.3333, 0.2411], ["O", 0.2853, 0.2817, 0.8109], ["Mg", 0.0963, 0.9385, 0.6757], ["Mg", 0.9886, 0.8459, 0.6167], ["Mg", 0.3401, 0.2245, 0.6707], ["Ba", 0.5326, 0.0434, 0.6816], ["Ba", 0.2792, 0.505, 0.9089], ["O", 0.3116, 0.3431, 0.642], ["O", 0.5441, 0.2782, 0.6678], ["O", 0.7279, 0.9872, 0.8363], ["Ba", 0.6026, 0.8478, 0.8789], ["Mg", 0.6067, 0.0997, 0.767], ["O", 0.5098, 0.2008, 0.7798], ["O", 0.655, 0.805, 0.9627], ["O", 0.1549, 0.8362, 0.6006], ["O", 0.4645, 0.9187, 0.7811], ["O", 0.9928, 0.0874, 0.8054], ["O", 0.2645, 0.5683, 0.6705], ["Mg", 0.6599, 0.6781, 0.616], ["O", 0.6636, 0.5123, 0.9235], ["Mg", 0.1847, 0.6819, 0.9503], ["Ba", 0.3538, 0.0037, 0.9245], ["Mg", 0.0101, 0.8464, 0.9403], ["Mg", 0.2387, 0.1271, 0.8346], ["Ba", 0.1743, 0.4689, 0.7609], ["O", 0.3428, 0.6673, 0.9644], ["O", 0.8397, 0.3274, 0.9254], ["O", 0.8269, 0.3298, 0.5846], ["Mg", 0.0073, 0.92, 0.8881], ["Mg", 0.1176, 0.292, 0.8195], ["O", 0.8889, 0.6347, 0.7545], ["Mg", 0.3707, 0.267, 0.778], ["O", 0.048, 0.2177, 0.7374], ["O", 0.1153, 0.5441, 0.8722], ["O", 0.8261, 0.1185, 0.6656], ["Ba", 0.8554, 0.364, 0.8774], ["O", 0.8695, 0.8068, 0.8594], ["Mg", 0.8201, 0.4817, 0.9449], ["O", 0.3073, 0.7521, 0.9184], ["O", 0.8239, 0.6764, 0.5999], ["Mg", 0.0466, 0.0899, 0.7664], ["Ba", 0.0564, 0.3217, 0.689], ["O", 0.0122, 0.0184, 0.6003], ["Mg", 0.2728, 0.6679, 0.7033], ["Mg", 0.2513, 0.1835, 0.8881], ["Ba", 0.1672, 0.672, 0.6388], ["O", 0.6543, 0.9858, 0.922], ["O", 0.6567, 0.8449, 0.6013], ["Ba", 0.5079, 0.1036, 0.84], ["O", 0.0927, 0.0912, 0.8619], ["O", 0.5099, 0.0228, 0.5972], ["O", 0.6545, 0.3216, 0.9629], ["O", 0.3631, 0.8834, 0.8654], ["O", 0.9272, 0.8268, 0.654], ["O", 0.018, 0.816, 0.71], ["O", 0.1653, 0.8401, 0.9618], ["Mg", 0.2583, 0.2454, 0.7268], ["Mg", 0.8118, 0.9731, 0.9427], ["O", 0.2609, 0.9863, 0.8153], ["Mg", 0.8579, 0.7676, 0.7339], ["O", 0.5093, 0.0033, 0.9634], ["O", 0.3924, 0.6701, 0.7347], ["O", 0.347, 0.1949, 0.9637], ["Ba", 0.2965, 0.7702, 0.8193], ["Ba", 0.7522, 0.8589, 0.6789], ["O", 0.9944, 0.9981, 0.962], ["O", 0.2188, 0.1008, 0.6999], ["O", 0.3717, 0.4022, 0.7539], ["Ba", 0.7675, 0.439, 0.7858], ["Mg", 0.8146, 0.6315, 0.8394], ["O", 0.3178, 0.8668, 0.7084], ["Mg", 0.4821, 0.8445, 0.6123], ["Ba", 0.5705, 0.3368, 0.6193], ["O", 0.1487, 0.3167, 0.598], ["Mg", 0.5348, 0.4304, 0.8885], ["O", 0.1476, 0.3216, 0.9595], ["Ba", 0.6977, 0.5197, 0.6849], ["Ba", 0.6256, 0.7795, 0.7727], ["Mg", 0.6875, 0.1532, 0.9447], ["Mg", 0.1968, 0.1713, 0.6179], ["Mg", 0.3284, 0.0051, 0.7786], ["O", 0.4834, 0.5756, 0.8798], ["Mg", 0.8145, 0.6644, 0.8934], ["Mg", 0.4658, 0.5433, 0.7263], ["O", 0.2268, 0.0486, 0.6455], ["O", 0.0835, 0.5381, 0.7175], ["Mg", 0.7114, 0.6866, 0.9427], ["O", 0.8651, 0.9296, 0.7538], ["O", 0.3315, 0.6513, 0.6008], ["O", 0.8359, 0.1464, 0.9647], ["O", 0.5075, 0.5115, 0.5976], ["Mg", 0.8314, 0.0949, 0.7438], ["O", 0.7194, 0.4991, 0.8686], ["O", 0.6668, 0.668, 0.7203], ["Mg", 0.0591, 0.497, 0.8343], ["O", 0.7038, 0.6219, 0.8073], ["Mg", 0.5053, 0.3451, 0.9437], ["O", 0.3728, 0.3196, 0.9149], ["O", 0.2261, 0.0952, 0.7577], ["O", 0.801, 0.1873, 0.7757], ["O", 0.1439, 0.0404, 0.9155], ["Mg", 0.499, 0.8354, 0.9463], ["Mg", 0.9085, 0.9852, 0.8414], ["O", 0.0249, 0.7495, 0.9031], ["O", 0.2034, 0.8288, 0.758], ["Mg", 0.0537, 0.6832, 0.7327], ["Mg", 0.4082, 0.8545, 0.7422], ["O", 0.3465, 0.166, 0.5974], ["O", 0.8332, 0.8315, 0.917], ["O", 0.5925, 0.627, 0.6533], ["O", 0.3915, 0.882, 0.642], ["O", 0.6264, 0.012, 0.7333], ["Mg", 0.3987, 0.5062, 0.6661], ["Ba", 0.8517, 0.1199, 0.6177], ["Mg", 0.2066, 0.9564, 0.7256], ["Mg", 0.328, 0.9949, 0.6182], ["Mg", 0.1752, 0.1651, 0.9464], ["Mg", 0.1882, 0.7339, 0.8863], ["O", 0.3797, 0.3978, 0.6983], ["O", 0.8509, 0.6661, 0.9628], ["Mg", 0.9765, 0.3289, 0.9511], ["Mg", 0.8368, 0.1352, 0.8103], ["Ba", 0.0035, 0.8133, 0.7935], ["O", 0.9672, 0.6027, 0.8223], ["Ba", 0.4644, 0.5079, 0.831], ["O", 0.0093, 0.5126, 0.9631], ["O", 0.9476, 0.2971, 0.8324], ["O", 0.4023, 0.2372, 0.862], ["Mg", 0.3243, 0.4693, 0.6116], ["O", 0.2152, 0.5053, 0.8133]]}, "definitions": "The barrier for holes is the channel's valence edge less the insulator's, and that for electrons is the insulator's conduction edge less the channel's. By our own rule, the glass's valence edge passes over one filled level for every 20 anions, which in oxides usually puts it 0.2 to 0.7 eV under the highest, and with nitrogen can put it further. Its conduction edge passes over up to as many empty levels that are spread over fewer than ten atoms.", "run_times": ["r²SCAN and HSE06 on the channel's crystal (4 atoms): 11 s on 16 vCPUs (Intel Xeon).", "melt, quench and vibrations of the glass with PET-MAD, 6 runs (114 atoms): 1,290 to 1,494 s each on 4 vCPUs (Intel Xeon).", "r²SCAN relaxation of the glass in the DFT code, 6 runs (114 atoms): 246 to 1,101 s each on 16 vCPUs (Intel Xeon).", "levels of the glass in the DFT code, once with HSE06 and twice with dielectric-dependent PBE0, 6 runs (114 atoms): 448 to 761 s each on 16 vCPUs (Intel Xeon).", "melt and quench of the insulator on the channel with PET-MAD, 10 runs (297 atoms): 540 to 1,644 s each on 16 vCPUs (AMD EPYC, Intel Xeon).", "r²SCAN relaxation of the stack in the DFT code, 10 runs (387 atoms): 394 to 1,120 s each on 16 vCPUs (Intel Xeon)."]}